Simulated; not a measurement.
{"formula": "TaCo4Al3", "space_group": "I4/mmm", "property": "Bader charges", "method": {"name": "r²SCAN, with Bader's analysis of the density", "program": "our DFT code", "known_error": "In our tests on over 100 crystals, our DFT code's and VASP's mean charges of an element differed by 0.01 e in the median, and by about 0.3 e at most, in perchlorates, where our DFT code's match a calculation with all the electrons."}, "notes": ["Sites are numbered by element in the order of the structure's list, and are given only where an element's atoms differ by 0.05 e or more.", "A Bader charge is not an oxidation state: in a salt it's usually smaller, and in an alloy it also counts how the atoms share the space.", "Our own script averages the atoms' charges, and gives any maximum of the density on a bond between two like atoms of a non-metal or metalloid to those atoms.", "Electrons between the atoms, as in an electride, count as an atom's unless the density has a maximum there.", "The values leave out spin–orbit coupling.", "The remaining notes are on the crystal's structure and ground state.", "r²SCAN puts the magnetic metals Cr, Fe and Co too low in energy beside many of their compounds, so one that has been made can seem unstable, most of all where that element is among its competing phases.", "r²SCAN can give a metal moments that are too large, or that the real one lacks, and can choose the wrong order."], "values": {"mean_charges_e": {"Ta": 1.09, "Co": -1.68, "Al": 1.88}, "charges_of_unlike_sites_e": {"Al1": 1.91, "Al2": 1.86}, "mean_basin_volumes_Å3": {"Ta": 13.1, "Co": 16.8, "Al": 5.7}}, "structure": {"cell": {"a": 4.1, "c": 11.61}, "sites": [["Ta", "2a", 0, 0, 0], ["Co", "8g", 0, 0.5, 0.1268], ["Al", "2b", 0, 0, 0.5], ["Al", "4e", 0, 0, 0.2524]], "relaxed_in": "r²SCAN", "starting_structure": "a calculated one from the Alexandria database"}, "ground_state": {"method": "r²SCAN", "program": "our DFT code", "energy_above_hull_meV_per_atom": 26, "magnetic_order": "ferromagnetic"}, "run_times": {"this_property": ["Our DFT code, r²SCAN single point with Bader charges (8 atoms, 864 k-points, spin-polarised): 78 s on 4 vCPUs (Intel Xeon)."]}}